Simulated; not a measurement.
{"formula": "FrIrTeO6", "space_group": "Imma", "property": "magnetic ordering temperature, exchange couplings and magnons", "method": {"name": "r²SCAN linear response, with a classical Monte Carlo", "program": "The DFT code and UppASD 6.0.2"}, "notes": ["These values belong to the calculated collinear order, which may well not be the real one, and another order would have others.", "The spins are turned slightly, with all the electrons free to relax, and the energy is mapped on E = −Σ J e·e over pairs of unit vectors, so a positive J favours parallel spins.", "The model leaves out anisotropy, which can hold a collinear order against a small gain.", "The Curie–Weiss temperature is much rougher than an ordering temperature, and can have the wrong sign where couplings compete.", "A coupling's neighbours are the number of such pairs that an atom of its first site has, on average.", "With the same couplings, quantum spins S would have mean-field and Curie–Weiss temperatures (S + 1)/S times as large as these classical ones.", "The values leave out spin–orbit coupling.", "The remaining notes are on the crystal's structure and ground state.", "Nearly all the compounds of Fr from which the hull is built are copies of like elements' compounds, so a missing competing phase is likelier than usual.", "The magnetic orders were compared without spin–orbit coupling, which is strong on Ir, and can change which is lowest.", "r²SCAN can choose the wrong magnetic order, or give one to a crystal that really has none."], "caution": "Some of these results are doubtful; see the notes after them.", "values": {"neel_temperature_K": null, "mean_field_temperature_K": null, "curie_weiss_temperature_K": 16, "model_keeps_the_order": false, "magnon_bandwidth_meV": null, "mean_spins_with_what_they_induce_μB": {"Ir": 1.64}, "chief_couplings": [{"pair": "Ir–Ir", "distance_Å": 3.58, "neighbours": 2, "spins": "opposed", "J_meV": 4.7}, {"pair": "Ir–Ir", "distance_Å": 6.26, "neighbours": 4, "spins": "half opposed", "J_meV": -1.33}, {"pair": "Ir–Ir", "distance_Å": 7.15, "neighbours": 2, "spins": "parallel", "J_meV": 4.73}, {"pair": "Ir–Ir", "distance_Å": 7.21, "neighbours": 4, "spins": "half opposed", "J_meV": -1.62}, {"pair": "Ir–Ir", "distance_Å": 7.21, "neighbours": 4, "spins": "half opposed", "J_meV": -0.17}, {"pair": "Ir–Ir", "distance_Å": 8.12, "neighbours": 4, "spins": "parallel", "J_meV": 0.17}, {"pair": "Ir–Ir", "distance_Å": 10.73, "neighbours": 2, "spins": "opposed", "J_meV": -3.33}]}, "structure": {"cell": {"a": 7.15, "b": 7.293, "c": 10.173}, "sites": [["Fr", "4e", 0, 0.25, 0.6234], ["Ir", "4c", 0.25, 0.25, 0.25], ["Te", "4a", 0, 0, 0], ["O", "4e", 0, 0.25, 0.3149], ["O", "4e", 0, 0.25, 0.9315], ["O", "16j", 0.1964, 0.0505, 0.1244]], "relaxed_in": "r²SCAN", "starting_structure": "a guess, made by putting other elements into another crystal's structure, with its cell estimated from like compounds, by learned potentials and a fit to DFT's volumes"}, "ground_state": {"method": "r²SCAN", "program": "dft", "energy_above_hull_meV_per_atom": 0, "magnetic_order": "antiferromagnetic"}, "notes_on_the_results": {"notes": ["With all its spins parallel, the crystal lies 35 meV per spin above this order in r²SCAN, which is far more than in the model. So its spins don't follow the model, and none of these values can be relied on.", "In this calculation it is an insulator, with a gap of 0.18 eV. That is judged on a k-mesh, between whose points so narrow a gap may close.", "All of one atom's couplings add up to: Ir +3.22 meV. In such a sum each counts as positive where it favours this order. The model fades them out between 7 and 14 Å, and each sum is of the faded ones, though the chief couplings are given whole. Pairs that the crystal's symmetry relates have different couplings in this order, which no Heisenberg model on a rigid lattice would give. The couplings are therefore averaged, and then add up to: Ir +3.45 meV. In the model, parallel spins lie 0.35 meV per spin below this order, with the structure held.", "Cooled in UppASD, the model ends in another collinear order, 13 meV per spin below this order. That gain is 88.2% of the cooled state's energy. In that state the Ir–Ir pairs at 3.58 Å that are opposed in this order have a mean cosine of +1.00, and the Ir–Ir pairs at 7.21 Å that are parallel in this order have a mean cosine of −1.00. That is for the averaged couplings. With those that were calculated, a small turn lowers this order's energy markedly, so a canted state or another order may lie lower.", "In a classical Monte Carlo (UppASD) the cooled state orders at 85 K, against 113 K in mean field. Since that state isn't the collinear order that was calculated, neither of its temperatures is given as a value. Couplings from small turns may not hold so far from the calculated order, so they suggest only that turning some spins would lower it.", "The response is on a k-mesh of 64 points, with a smearing of 0.05 eV. The DFT code warned that this smearing is too wide for a gap on that mesh, so the couplings may be far from those at 0 K.", "The remaining notes are on the crystal's structure and ground state.", "The gap with spin–orbit coupling isn't given, since it didn't pass our checks.", "Without a U, the gap in r²SCAN of a compound with moments on an open d shell can be several times too narrow.", "By the formula's charges, its Ir has four 5d electrons, and in an octahedron spin–orbit coupling usually leaves such an ion with no moment (J = 0). So the real crystal may well have no moments on Ir, and no order of them. In our tests K₂OsBr₆ and Ba₂YIrO₆ kept their moments even with the coupling, though both are really non-magnetic (Warzanowski et al., doi:10.1103/PhysRevB.108.125120, 2023; and Hammerath et al., arXiv:1707.06027, 2017)."]}, "run_times": {"this_property": ["r²SCAN single point (36 atoms, 32 k-points, spin-polarised, light settings): 20 s on 16 vCPUs (Intel Xeon).", "r²SCAN single point with exchange couplings (36 atoms, 64 k-points, spin-polarised): 13 min on 16 vCPUs (Intel Xeon).", "UppASD, classical Heisenberg Monte Carlo temperature scan with the model's ground state (4 spins and 164 couplings per cell, supercells of some thousands of spins): 2.2 min on 2 vCPUs (AMD EPYC).", "Together these used 3.6 vCPU-hours."]}}